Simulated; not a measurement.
{"formula": "MgMn3Br8", "space_group": "R-3m", "property": "orbital make-up of the electronic states", "method": {"name": "r²SCAN+U+rVV10 (U = 1.7 eV on Mn), with Löwdin's projections of the states", "program": "our DFT code", "known_error": "In our tests on eleven compounds of Cr to Ni, VASP's U, which acts on other orbitals than our DFT code's, gave the d states 1 to 9 points more of the valence edge, in one made the lowest empty state another band's, and moved the d states' centre up by up to 0.4 eV and the anion's p down by up to 0.6 in the five where those were compared, while another choice of orbitals often changes a share by 10 to 60% of itself."}, "notes": ["Our DFT code projects the states on free atoms' orbitals, made orthogonal by Löwdin's method, and our own script averages over energy, so counts and shares are approximate.", "A shell's centre is the mean energy of the middle 80% of its filled states, over all its element's atoms, and its marks are the means around their 10% and 90% points. Its count includes its share of the bonds, so a formally empty shell has one too.", "Energies are from the valence-band top, and states are counted down to −12 eV, or −17 for Br 4p. A shell may have gaps between its marks, so its centre is a mean and needn't be a level. Weight in a distant band can pull a mark far out, and the centre too.", "The U lowers the filled states of the shell that it acts on and raises the empty ones, so these figures depend on its size.", "The shares of the highest filled and the lowest empty state are means over any states that are degenerate with them. Those within 0.3 eV can differ, since a flatter band nearby can outweigh that state.", "The rest of the states lies in shells that aren't named, such as most elements' outer s, or in no orbital, as between the atoms. Most metals' empty p shells aren't projected on, so their neighbours' counts and shares take in part of that weight.", "These states are calculated without spin–orbit coupling, which would split Br 4p.", "The remaining notes are on the crystal's structure and ground state.", "In our tests on five chlorides and bromides, the gap in r²SCAN with a U was up to 1.5 eV too narrow.", "r²SCAN+U+rVV10 can choose the wrong magnetic order, or give one to a crystal that really has none."], "structure": {"cell": {"a": 7.707, "c": 18.805}, "sites": [["Mg", "3a", 0, 0, 0], ["Mn", "9e", 0.5, 0, 0], ["Br", "6c", 0, 0, 0.2526], ["Br", "18h", 0.1655, 0.8345, 0.0803]], "relaxed_in": "r²SCAN+U+rVV10 (U = 1.7 eV on Mn)", "starting_structure": "a calculated one from the Alexandria database"}, "values": {"filled_shells": {"Mn 3d": {"electrons_per_atom": 5.2, "centre_eV": -3.23, "lower_mark_eV": -4.2, "upper_mark_eV": -1.1}, "Br 4p": {"electrons_per_atom": 5.6, "centre_eV": -2.21, "lower_mark_eV": -3.9, "upper_mark_eV": -0.7}}, "shares_within_0.3_eV_of_the_valence_band_top_percent": {"Br 4p": 77, "Mn 3d": 23, "the rest": 1}, "shares_within_0.3_eV_of_the_conduction_band_bottom_percent": {"Mn 3d": 88, "Br 4p": 2, "the rest": 11}, "shares_of_the_highest_filled_state_percent": {"Br 4p": 77, "Mn 3d": 22, "the rest": 1}, "shares_of_the_lowest_empty_state_percent": {"Mn 3d": 82, "Br 4p": 1, "the rest": 17}}, "ground_state": {"method": "r²SCAN+U+rVV10", "program": "our DFT code", "energy_above_hull_meV_per_atom": 0, "magnetic_order": "antiferromagnetic"}, "run_times": {"this_property": ["Our DFT code, r²SCAN+U+rVV10 single point with density of states (24 atoms, 4×4×4 k-mesh, 9×9×9 k-mesh for the density of states, spin-polarised): 3.1 min on 16 vCPUs (Intel Xeon)."]}}